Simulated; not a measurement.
{"formula": "Ni2Rh", "space_group": "C2/c", "property": "magnetocrystalline anisotropy and orbital moments", "method": {"name": "r²SCAN with spin–orbit coupling, in the projected form, by second variation, summed by tetrahedra, without the spins' canting", "program": "dft", "known_error": "On 20 ferromagnetic metals in our tests, given their measured structures and orders, it had the measured easy direction for 16 and the anisotropy constant within a factor of two for 10, but another order can reverse its sign. r²SCAN has no unique form for spins that can tilt. On 60 random magnets with small cells, in the DFT code but with smearing, older PAW data and coarser k-meshes, the spin–orbit part in its multicollinear form, which we trust less, differed from the projected form's by a median of 21%, and had the other sign for 6."}, "notes": ["The anisotropy field is 2K/M, the magnetic hardness is √(K/μ₀M²), and the bound on the energy product is for a coercivity as large as that field.", "The anisotropy is for 0 K, and includes the dipolar energy. We haven't tested the orbital moments against measurements.", "An element's sites are numbered as they come in the structure.", "The remaining notes are on the crystal's structure and ground state.", "r²SCAN can give a metal moments that are too large, or that the real one lacks, and can choose the wrong order."], "caution": "The crystal's structure or ground state is in some doubt; see the notes after the results.", "values": {"anisotropy_constant_MJ_per_m3": 0.41, "anisotropy_energy_meV_per_magnetic_atom": 0.03, "easy_axis": "[1 0 0.14]", "hard_axis": "[0.21 0 1]", "direction_is_clear_of_the_k_point_error": true, "anisotropy_field_T": 1.2, "magnetic_hardness_parameter": 0.82, "bound_on_the_energy_product_kJ_per_m3": 151, "spin_magnetisation_T": 0.87, "orbital_moments_μB": {"spins along [1 0 0.14]": {"Ni1": 0.065, "Ni2": 0.054, "Rh": 0.058}, "spins along b": {"Ni1": 0.059, "Ni2": 0.06, "Rh": 0.059}}}, "structure": {"cell": {"a": 4.424, "b": 7.653, "c": 4.458, "beta": 109.85}, "sites": [["Ni", "4e", 0, 0.0816, 0.25], ["Ni", "4e", 0, 0.7523, 0.25], ["Rh", "4e", 0, 0.4112, 0.25]], "relaxed_in": "r²SCAN", "starting_structure": "a calculated one from the Alexandria database"}, "ground_state": {"method": "r²SCAN", "program": "dft", "energy_above_hull_meV_per_atom": 4, "magnetic_order": "ferromagnetic"}, "notes_on_the_results": {"notes": ["Spin–orbit coupling is added to the collinear state by second variation. In r²SCAN the spin moments within atomic spheres are Ni1 0.97, Ni2 0.95, Rh 0.91 μB. The magnetic atoms are taken to be those of Ni1, Ni2 and Rh.", "The easiest direction is [1 0 0.14]. Spins along b cost 0.0301 meV per magnetic atom more, and along [0.21 0 1], the hardest, 0.1246. The barrier between the first two is K = 0.41 MJ/m³, to within about 0.05 from the k-points and how they are summed.", "In meV per magnetic atom, the energy along b less that along [1 0 0.14] is made of +0.0269 from spin–orbit coupling in second variation with smearing, +0.0031 from removing the smearing and +0.0001 from the dipolar fields between the atoms (without a sample's shape). Half the change in each element's spin–orbit energy is Ni −0.0037, Rh +0.0307. That splits what two elements cause together equally between them, and would add up to the first part if second order were exact.", "Orbital moments are means over a site's atoms, projected on orthogonalised (Löwdin) atomic orbitals, in second variation, and positive where parallel to the atom's spin.", "The dipolar part is summed over the spin density of the run without spin–orbit coupling. It leaves out each atom's field on itself, taking an atom to be all the points that lie nearest to it. With touching spheres as the atoms, it would be +0.0000 meV per magnetic atom, in place of +0.0001.", "In its projected form, r²SCAN sees the spin density only along the direction that is being tested, so a tilt of the spins away from that direction has no exchange field. Symmetry lets the spins cant when they lie along some of these directions. The projected form leaves out the energy of that canting, which can exceed the whole anisotropy, and reverse its sign.", "The finest k-mesh has 14,175 points. The directions' energies are summed on it by tetrahedra, which have no smearing but converge more slowly with the k-mesh. The density, the spin and orbital moments and the elements' shares have a Gaussian smearing of 0.1 eV. The PAW data and the cutoff, of 528 eV, are the defaults of the DFT code.", "The remaining notes are on the crystal's structure and ground state.", "The ground state leaves out spin–orbit coupling, which is strong on Rh, and can change or remove the moments, and with them the order and any gap."]}, "run_times": {"this_property": ["r²SCAN single point (6 atoms, 525 k-points, spin-polarised): 34 s on 4 vCPUs (Intel Xeon).", "NumPy and SciPy, dipolar sum over the spin density: 3 s on 4 vCPUs (Intel Xeon).", "r²SCAN single point with force-theorem magnetic anisotropy, continued from the converged state, 2 runs (6 atoms, 525 k-points, spin-polarised): 5.9 min (4,200-point k-mesh for the non-self-consistent bands) and 13 min (14,175-point k-mesh for the non-self-consistent bands) on 4 vCPUs (Intel Xeon).", "Together these used 77 vCPU-minutes."]}}